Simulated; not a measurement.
{"formula": "Ce3PuO8", "space_group": "Cmmm", "property": "relaxed structure and formation energy", "method": {"name": "r²SCAN+U (U = 1 eV on Ce and 1 eV on Pu)", "program": "dft", "known_error": "On 18 oxides and halides of Np and Pu in our tests, each left out of the fit of its elements' energies, it missed measured formation enthalpies by 0.04 eV per atom on average, but, partly against estimated enthalpies, it put some halides 0.05 to 0.27 too low."}, "notes": ["A learned potential took the relaxation's first steps, and DFT finished it. No distortion of lower symmetry was looked for, except any that an order of spins or orbitals brings, so the crystal may be unstable against one.", "The values with spin–orbit coupling rest on a further run, with no atom moved and the spins started along c. All the others leave it out.", "The hull is built from a list of measured and predicted phases of these elements, in the same method. Most of those were relaxed by a learned potential and then loosely by DFT, which in a few left the potential's cell as it was.", "The energies of the metals with a U, and of O₂, F₂ and Cl₂, each have a shift that is fitted to measured formation enthalpies.", "The density takes Pu's mass number as 244.", "A label such as Ce1 counts that element's sites, in the structure's order.", "The formation energy is relative to Ce's fitted energy, Pu's fitted energy and O₂'s fitted energy.", "The moments on plutonium are the spins alone, without the orbital moment, which opposes the spin and is usually as large or larger. The real moments on plutonium, and their order, may be quite different, or they may vanish.", "Plutonium has no stable isotope, so this crystal is radioactive.", "The formation energy isn't corrected for spin–orbit coupling.", "In our tests on UO₂, CeO₂ and CeF₃, the gap in r²SCAN+U was about 1 to 3 eV too narrow (against the measured gaps in Chen and Kaltsoyannis, J. Phys. Chem. C 126, 11426, 2022; Lukens et al., Chemical Science, 2023; and Itoh et al., Journal of Luminescence, 2009).", "With spin–orbit coupling a gap in r²SCAN+U is usually too narrow, so it needn't be nearer the real one than the gap without.", "r²SCAN+U can choose the wrong magnetic order, or give one to a crystal that really has none."], "caution": "Some of these results are doubtful; see the notes after them.", "structure": {"cell": {"a": 7.673, "b": 10.884, "c": 3.836}, "sites": [["Ce", "2a", 0, 0, 0], ["Ce", "4f", 0.25, 0.25, 0.5], ["Pu", "2b", 0.5, 0, 0], ["O", "4j", 0, 0.1249, 0.5], ["O", "4j", 0, 0.3767, 0.5], ["O", "8p", 0.2484, 0.3749, 0]], "relaxed_in": "r²SCAN+U (U = 1 eV on Ce and 1 eV on Pu)", "before_relaxation": {"source": "a calculated one, made by putting other elements into a structure from the Materials Project or the Crystallography Open Database and relaxing it with the learned potential PET-OMat", "space_group": "Cmmm", "cell": {"a": 7.7, "b": 10.889, "c": 3.849}, "sites": [["Ce", "2a", 0, 0, 0], ["Ce", "4f", 0.25, 0.25, 0.5], ["Pu", "2b", 0.5, 0, 0], ["O", "4j", 0, 0.1257, 0.5], ["O", "4j", 0, 0.3786, 0.5], ["O", "8p", 0.2459, 0.3762, 0]]}}, "values": {"formation_energy_eV_per_atom": -3.729, "energy_above_hull_meV_per_atom": 2, "band_gap_eV": 1.47, "gap_is_direct": false, "least_direct_gap_eV": 1.58, "density_g_per_cm3": 8.21, "volume_Å3_per_atom": 13.35, "magnetic_order": "ferromagnetic", "kind_of_order_is_decided_in_this_method": true, "net_moment_μB_per_formula_unit": 4.0, "band_gap_with_spin_orbit_eV": 1.24, "dimensions_of_bonding": 3, "is_polar": false, "nearest_neighbours_Å": {"Pu–O": 2.34, "Ce–O": 2.35}, "neighbours": {"Ce1": "8 O (4 at 2.35 and 4 at 2.36 Å) [CeO₈ cube]", "Ce2": "8 O (6 at 2.35 and 2 at 2.36 Å) [CeO₈ cube]", "Pu": "8 O at 2.34 Å [PuO₈ cube]", "O1": "4 Ce at 2.35 Å", "O2": "2 Pu at 2.34 Å and 2 Ce at 2.36 Å", "O3": "1 Pu at 2.34 Å and 3 Ce (2 at 2.35 and 1 at 2.36 Å)"}, "shortest_distances_of_other_pairs_Å": {"Ce–Ce": 3.84, "Ce–Pu": 3.84, "Pu–Pu": 3.84}, "lowest_mixture_of_other_formulas": [{"formula": "CeO2", "space_group": "Fm-3m", "share_of_atoms": 0.5, "formation_energy_eV_per_atom": -3.768, "structure_is_from": "the Materials Project"}, {"formula": "CePuO4", "space_group": "R-3m", "share_of_atoms": 0.5, "formation_energy_eV_per_atom": -3.693, "structure_is_from": "Alexandria"}], "energy_above_that_mixture_meV_per_atom": 2}, "notes_on_the_results": {"notes": ["Through its 8 O, Ce1 shares edges with 10 Ce and 2 Pu. Through its 8 O, Ce2 shares edges with 8 Ce and 4 Pu. Through its 8 O, Pu shares edges with 10 Ce and 2 Pu.", "Another structure of this formula, one built by analogy with a form of Ce₃UO₈, in space group R-3m, lies 2 meV per atom below the crystal, which counts as a tie, and has nearly the same volume.", "Occupations of the f shells' natural orbitals, out of 1 for each spin, with U = 1 eV on Ce and 1 eV on Pu: Ce1, 0.14, 0.07, 0.06 × 2, 0.04 × 3 in both spins; Ce2, majority 0.14, 0.08, 0.06 × 2, 0.04 × 2, 0.03 and minority 0.14, 0.06 × 3, 0.03 × 3; Pu, majority 0.99 × 3, 0.98, 0.20, 0.10, 0.09 and minority 0.15, 0.07 × 2, 0.05, 0.04 × 3. These 5f orbitals are found without spin–orbit coupling, which would mix them, so the real states are combinations of them.", "The electrons with a U may settle in several states, and this is the lowest that a search found in this cell.", "The band gap is indirect, from the zone-boundary point k = (0, 1, 0) to the zone-boundary point k = (0, 1, 0.5). Both edges of the gap belong to the majority spin. The least direct gap within one spin lies at a point near k = (0.17, 1, 0). Here k is in the reciprocal axes of the conventional cell."]}, "run_times": {"relaxation_and_ground_state": ["r²SCAN+U single point, 15 runs (spin-polarised): from 36 s (12 atoms, 32 k-points, light settings) to 6.0 min (12 atoms, 54 k-points) on 4 vCPUs (Intel Xeon), summing to 23 min.", "r²SCAN+U single point, 6 runs (spin-polarised): from 35 s (24 atoms, 40 k-points, light settings) to 6.7 min (48 atoms, 96 k-points) on 16 vCPUs (Intel Xeon), summing to 14 min.", "r²SCAN+U search for the lowest filling of the orbitals, 2 runs (12 atoms, 16 k-points, spin-polarised, light settings): 24 to 31 s each on 4 vCPUs (Intel Xeon).", "r²SCAN+U relaxation (12 atoms, 54 k-points, spin-polarised, 6 steps): 2.3 min on 4 vCPUs (Intel Xeon).", "r²SCAN+U single point with band energies, 3 runs (12 atoms, 384 k-points, spin-polarised): from 44 s (bands at 7 k-points) to 54 s (bands at 87 k-points) on 16 vCPUs (Intel Xeon), summing to 2.5 min.", "r²SCAN+U single point with band energies (12 atoms, 45 k-points, bands at 14 k-points, spin-polarised): 37 s on 4 vCPUs (Intel Xeon).", "r²SCAN+U+SOC single point with band energies, 2 runs (12 atoms, 45 k-points): 74 s (bands at 14 k-points) and 4.2 min (with a search for the band edges over many further k-points) on 16 vCPUs (Intel Xeon).", "Together these used 7.6 vCPU-hours."]}}